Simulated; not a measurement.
{"formula": "Ta0.5Sb1.5O5", "space_group": "C2/c", "property": "random alloy", "of": {"alloy": "(Ta1-xSbx)2O5", "x": 0.75}, "method": {"name": "r²SCAN on a special quasirandom cell of 112 atoms, at 0 K and without the entropy of mixing; the gap is HSE06's without spin–orbit coupling, self-consistent on one k-point, plus what a dense mesh adds in the end members, and with degenerate band edges averaged", "program": "The DFT code, and icet 4.0 for the arrangement", "known_error": "In our tests on 25 oxides of early transition metals to which it gave 2 to 4 eV, HSE06 missed the measured gap, mostly an edge of absorption, by 0.4 eV on average, and was usually too wide; in 15 alloys, mostly of tetrahedral semiconductors, its bowing was 0.2 eV off on average."}, "notes": ["The distances are means over each shared site's 6 nearest atoms.", "The formation energy is relative to rhombohedral Sb, bcc Ta and O₂ molecules.", "Coordinates of k are in the reciprocal axes of the conventional cell."], "structure": {"cell": {"a": 12.78, "b": 4.81, "c": 5.459, "beta": 103.75}, "sites": [[{"Ta": 0.25, "Sb": 0.75}, "8f", 0.1384, 0.2557, 0.2787], ["O", "4e", 0, 0.0878, 0.25], ["O", "8f", 0.1049, 0.4236, 0.9567], ["O", "8f", 0.203, 0.0772, 0.6237]], "relaxed_in": "r²SCAN", "starting_structure": "one between the relaxed Ta2O5 and Sb2O5, both begun in the structure of Ta2O5, which is a calculated one from the Open Quantum Materials Database"}, "values": {"band_gap_eV": 3.02, "band_gap_with_spin_orbit_eV": 3.03, "gap_type": "indirect", "valence_top_at": "near k = (0.24, 0, −0.15)", "conduction_bottom_at": "Γ", "least_direct_gap_eV": 3.08, "bowing_at_this_x_eV": -0.02, "bowing_with_spin_orbit_eV": -0.07, "end_members_gaps_in_this_structure_eV": {"Ta2O5": 4.73, "Sb2O5": 2.33}, "mixing_energy_meV_per_atom": -8.9, "interaction_parameter_eV_per_shared_site": -0.166, "formation_energy_eV_per_atom": -1.843, "density_g_per_cm3": 7.2, "volume_Å3_per_atom": 11.64, "volume_above_vegards_law_percent": 0.0, "mean_nearest_neighbour_distances_Å": {"Ta–O": 2.0, "Sb–O": 2.0}}, "ground_state": {"method": "r²SCAN", "program": "dft", "energy_above_hull_meV_per_atom": 0}, "notes_on_the_results": {"notes": ["The bowing is of the gap from near k = (0.24, 0, −0.15) to Γ, which is 5.05 eV in Ta2O5 and 2.33 in Sb2O5.", "Among measured and predicted phases the hull is of Sb2O5 (C2/c) and TaSbO5 (Cc), and lies 9 meV per atom below the end members in this structure, from which the mixing energy is taken.", "The structure is the supercell's average, in Ta2O5's symmetry, and the atoms lie up to 0.14 Å from its sites. A learned potential took the relaxation's first steps, and DFT finished it."]}, "run_times": {"this_property": ["r²SCAN single point, 3 runs (14 atoms): from 3 s (48 k-points) to 30 s (240 k-points) on 4 vCPUs (Intel Xeon), summing to 59 s.", "r²SCAN relaxation (14 atoms, 60 k-points, 6 steps): 5 s on 16 vCPUs (Intel Xeon).", "r²SCAN single point with band energies, 2 runs (14 atoms, 60 k-points): 5 s (bands at 39 k-points) and 8 s (bands at 134 k-points) on 16 vCPUs (Intel Xeon).", "r²SCAN single point with band energies (14 atoms, 60 k-points, bands at 17 k-points): 3 s on one H100 GPU.", "r²SCAN+SOC single point with band energies (14 atoms, 48 k-points, bands at 12 k-points): 3 s on one H100 GPU.", "The learned potential PET-MAD, first guess at the structure, which DFT may not use (14 atoms): 14 s on 4 vCPUs (Intel Xeon).", "r²SCAN single point, 5 runs (14 atoms): from 9 s (64 k-points) to 18 s (240 k-points) on 4 vCPUs (AMD EPYC), summing to 62 s.", "r²SCAN relaxation, 2 runs (6 steps): 7 s (14 atoms, 60 k-points) and 64 s (112 atoms, 2×2×2 k-mesh) on 16 vCPUs (AMD EPYC).", "r²SCAN relaxation, 2 runs (14 atoms, 48 k-points): 8 s (2 steps) and 20 s (7 steps) on 4 vCPUs (AMD EPYC).", "r²SCAN single point with band energies, 2 runs: 7 s (14 atoms, 60 k-points, bands at 135 k-points) and 38 s (112 atoms, 1 k-point, bands at 9 k-points) on 16 vCPUs (AMD EPYC).", "r²SCAN single point with band energies, 3 runs (14 atoms): from 5 s (8 k-points, bands at 7 k-points) to 7 s (60 k-points, bands at 15 k-points) on 4 vCPUs (AMD EPYC), summing to 18 s.", "The learned potential PET-MAD, relaxations of the shaken end members, with the choice of their supercell (112 atoms): 55 s on 4 vCPUs (AMD EPYC).", "HSE06 single point with band energies, 4 runs (14 atoms, bands at 7 k-points): from 15 s (36 k-points) to 23 s (8 k-points) on 16 vCPUs, summing to 83 s.", "icet and the learned potential PET-MAD, search for a special quasirandom structure, and its relaxation to start DFT from (112 atoms): 77 s on 4 vCPUs (AMD EPYC).", "r²SCAN+SOC single point with band energies, 2 runs (14 atoms, 8 k-points, bands at 7 k-points): 12 to 13 s each on 4 vCPUs (AMD EPYC).", "r²SCAN+SOC single point with band energies (112 atoms, 1 k-point, bands at 2 k-points): 81 s on 16 vCPUs (AMD EPYC).", "HSE06 single point with unfolded bands (112 atoms, 1 k-point, bands at 7 k-points): 20 min on 16 vCPUs (AMD EPYC).", "Together these used 7.2 vCPU-hours and 5 s of an H100.", "Of these, the runs added for a random alloy's supercell (methods run: r²SCAN, a learned potential, HSE06, r²SCAN+SOC) used 7.2 vCPU-hours and 3 s of an H100.", "A calculation may also rest on runs that weren't added for it.", "Its runs, timed or not, include those on its pure end members."]}}